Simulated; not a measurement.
{"formula": "Sr3Al2O6", "space_group": "I4/mmm", "property": "phonon spectrum", "method": {"name": "harmonic phonons by finite displacements in r²SCAN", "program": "The DFT code for the forces and phonopy 4.13 for the interpolation, with our own scripts for the force constants and sums", "known_error": "In our tests of r²SCAN on insulators without moments, the highest optical frequency at Γ, without any longitudinal shift, was typically 1.3% from the measured one (91 crystals) and the entropy at 298 K 1.2% (62), with nine in ten within about 6 and 4%, but one soft polar mode was 30% too low."}, "notes": ["The force constants are from frozen waves at 10 distinct wavevectors, on a superlattice that is at least 10 Å across.", "The LO–TO splitting is from Born charges and ε∞ found by perturbation theory with r²SCAN.", "The optical frequencies at Γ are without the shift of the longitudinal modes.", "The sums over the modes are given whether or not the crystal survives to each temperature, and leave out anharmonicity and thermal expansion.", "An instability between the calculated wavevectors could be missed, as could a weak one to a uniform strain.", "The Debye temperature is that of a Debye spectrum with the same mean frequency, and can lie far from the usual one, which rests on the sound waves.", "The dispersion's lines are in the reciprocal axes of the conventional cell, and run from Γ up to the wave that doubles the primitive cell. At ζ = 0 the longitudinal modes have their shift for that direction.", "Wavevectors q are in the reciprocal axes of the conventional cell.", "The remaining notes are on the crystal's structure and ground state.", "The gap in r²SCAN is typically 20 to 30% too narrow, by our tests."], "structure": {"cell": {"a": 3.75, "c": 20.174}, "sites": [["Sr", "2a", 0, 0, 0], ["Sr", "4e", 0, 0, 0.1826], ["Al", "4e", 0, 0, 0.396], ["O", "4e", 0, 0, 0.307], ["O", "8g", 0, 0.5, 0.0858]], "relaxed_in": "r²SCAN", "starting_structure": "a calculated one from the Alexandria database"}, "values": {"has_imaginary_modes": false, "highest_frequency_cm-1": 767, "optical_frequencies_at_gamma_cm-1": [100, 100, 130, 130, 181, 195, 208, 208, 221, 221, 235, 247, 264, 293, 306, 306, 318, 318, 397, 397, 401, 401, 524, 546, 583, 583, 584, 584, 682, 739], "highest_longitudinal_frequency_at_gamma_cm-1": 767, "frequencies_at_zone_boundary_cm-1": {"q = (0, 0, 1)": [59, 59, 66, 66, 111, 114, 138, 138, 207, 207, 211, 223, 223, 246, 294, 298, 301, 305, 305, 318, 318, 397, 397, 401, 401, 552, 555, 583, 583, 584, 584, 739, 767], "q = (1/2, 0, 1/2)": [129, 129, 131, 132, 137, 142, 149, 177, 193, 221, 235, 246, 258, 260, 270, 359, 359, 362, 375, 409, 421, 430, 440, 452, 465, 545, 550, 552, 579, 590, 597, 685, 694], "q = (1/2, 1/2, 0)": [134, 136, 139, 148, 160, 165, 168, 176, 177, 206, 216, 219, 238, 238, 247, 261, 270, 367, 374, 375, 382, 387, 397, 481, 484, 493, 495, 536, 562, 641, 641, 702, 709]}, "dispersion_cm-1": {"(ζ, 0, 0)": {"ζ = 0": [0, 0, 0, 100, 100, 130, 133, 181, 195, 208, 208, 221, 235, 247, 264, 264, 293, 306, 310, 318, 318, 397, 401, 401, 524, 544, 546, 583, 583, 584, 679, 682, 739], "ζ = 1/2": [129, 129, 131, 132, 137, 145, 145, 176, 194, 221, 236, 245, 258, 260, 271, 359, 359, 362, 375, 409, 421, 430, 441, 451, 465, 545, 550, 552, 581, 585, 599, 684, 694], "ζ = 1": [59, 59, 66, 66, 111, 114, 138, 138, 207, 207, 211, 223, 223, 246, 294, 298, 301, 305, 305, 318, 318, 397, 397, 401, 401, 552, 555, 583, 583, 584, 584, 739, 767]}, "(ζ, ζ, 0)": {"ζ = 0": [0, 0, 0, 100, 100, 130, 133, 181, 195, 208, 208, 221, 235, 247, 264, 264, 293, 306, 310, 318, 318, 397, 401, 401, 524, 544, 546, 583, 583, 584, 679, 682, 739], "ζ = 1/4": [82, 110, 132, 139, 142, 151, 159, 164, 177, 209, 213, 220, 246, 260, 288, 299, 323, 348, 351, 401, 409, 428, 429, 464, 479, 481, 491, 524, 568, 621, 658, 701, 721], "ζ = 1/2": [134, 136, 139, 148, 160, 165, 168, 176, 177, 206, 216, 219, 238, 238, 247, 261, 270, 367, 374, 375, 382, 387, 397, 481, 484, 493, 495, 536, 562, 641, 641, 702, 709]}, "(0, 0, ζ)": {"ζ = 0": [0, 0, 0, 100, 100, 130, 130, 181, 208, 208, 211, 221, 221, 247, 264, 293, 306, 306, 318, 318, 320, 397, 397, 401, 401, 546, 561, 583, 583, 584, 584, 739, 767], "ζ = 1/2": [32, 32, 58, 88, 88, 135, 135, 159, 207, 207, 211, 222, 222, 246, 278, 293, 305, 305, 315, 318, 318, 397, 397, 401, 401, 548, 559, 583, 583, 584, 584, 739, 767], "ζ = 1": [59, 59, 66, 66, 111, 114, 138, 138, 207, 207, 211, 223, 223, 246, 294, 298, 301, 305, 305, 318, 318, 397, 397, 401, 401, 552, 555, 583, 583, 584, 584, 739, 767]}}, "density_of_states": {"bin_width_cm-1": 40, "percent_of_modes": [0, 1, 4, 15, 7, 9, 8, 5, 6, 6, 7, 7, 3, 5, 4, 3, 2, 5, 1, 0]}, "mean_frequency_cm-1": 345, "mean_frequency_by_element_cm-1": {"Sr": 158, "Al": 424, "O": 413}, "debye_temperature_of_the_mean_frequency_K": 662, "widest_gap_cm-1": 0, "zero_point_energy_meV_per_atom": 64.2, "vibrational_free_energy_meV_per_atom": {"50 K": 64, "100 K": 63, "200 K": 54, "298 K": 38, "600 K": -48, "1000 K": -218}, "vibrational_entropy_J_per_K_mol_atoms": {"50 K": 0.8, "100 K": 4.2, "200 K": 12.2, "298 K": 19.2, "600 K": 34.4, "1000 K": 46.6}, "isochoric_heat_capacity_J_per_K_mol_atoms": {"50 K": 2.4, "100 K": 7.8, "200 K": 15.5, "298 K": 19.4, "600 K": 23.3, "1000 K": 24.3}, "isochoric_specific_heat_at_298_K_J_per_g_K": 0.518, "mean_on_site_force_constant_N_per_m": {"Sr": 148, "Al": 322, "O": 185}, "rms_displacement_along_one_axis_at_298_K_Å": {"Sr": 0.069, "Al": 0.062, "O": 0.077}, "rms_displacement_along_one_axis_at_0_K_Å": {"Sr": 0.037, "Al": 0.042, "O": 0.056}, "rms_displacement_by_axis_at_298_K_Å": {"Sr": {"c": 0.068, "perpendicular to c": 0.07}, "Al": {"c": 0.06, "perpendicular to c": 0.062}, "O": {"c": 0.08, "perpendicular to c": 0.076}}}, "measured": ["Measured on Sr3Al2O6 (Pa-3): heat capacity 209.15 J/(mol K), or 19.014 J/(K·mol of atoms) (298 K).", "Measured on Sr3Al2O6 (Pa-3): heat capacity 209.15 J/(mol K) (298 K).", "Measured on Sr3Al2O6 (Pa-3): standard entropy 255.38 J/(mol K) (298 K).", "Measured on Sr3Al2O6 (Pa-3): standard entropy 23.216 J/(K·mol of atoms) (298 K)."], "ground_state": {"method": "r²SCAN", "program": "dft", "energy_above_hull_meV_per_atom": 43, "magnetic_order": "none"}, "notes_on_the_results": {"notes": ["The zone's boundary is listed only where a wave doubles the cell. The softest mode there has 64% of its kinetic energy on Sr, 22% on O and 13% on Al, and moves the atoms mostly perpendicular to c. Sr moves furthest.", "The spectrum has no gap wider than 6 cm⁻¹."]}, "run_times": {"this_property": ["r²SCAN single point (11 atoms, 256 k-points): 14 s on 4 vCPUs (AMD EPYC).", "r²SCAN single point, 68 runs: from 7 s (11 atoms, 256 k-points) to 47 s (44 atoms, 64 k-points) on 16 vCPUs, summing to 30 min.", "r²SCAN DFPT permittivity and Born charges with their ground state (11 atoms, 100 k-points, further k-points of its own for the field's response): 27 s on 4 vCPUs (Intel Xeon Platinum 8488C).", "phonopy, phonon spectrum and thermal properties from given force constants (11 atoms): 8 s on 4 vCPUs (Intel Xeon).", "phonopy, phonon density of states from given force constants (11 atoms): 5 s on 4 vCPUs (Intel Xeon).", "phonopy, phonon dispersion from given force constants (11 atoms): 2 s on 4 vCPUs (Intel Xeon).", "Together these used 8.2 vCPU-hours."]}}